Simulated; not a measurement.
{"formula": "Fe4SnSb12", "space_group": "Im-3", "property": "altermagnetism and spin splitting", "method": {"name": "r²SCAN", "program": "dft", "known_error": "Its classing of a given order agreed with a second analysis for all 137 antiferromagnets in our tests, so it is as sure as the calculated order and structure."}, "notes": ["In the calculated order, spins are opposed in all of the Fe–Fe pairs at 4.62 Å and in none at 6.54 Å. The real crystal's pattern can be another.", "The values leave out spin–orbit coupling.", "The remaining notes are on the crystal's structure and ground state.", "r²SCAN puts the magnetic metals Cr, Fe and Co too low in energy beside many of their compounds, so one that has been made can seem unstable, most of all where that element is among its competing phases.", "r²SCAN can give a metal moments that are too large, or that the real one lacks, and can choose the wrong order."], "values": {"is_altermagnet": false, "largest_spin_moment_within_a_sphere_μB": 1.72, "best_other_order_less_best_altermagnet_meV_per_magnetic_atom": -16}, "structure": {"cell": {"a": 9.247}, "sites": [["Fe", "8c", 0.25, 0.25, 0.25], ["Sn", "2a", 0, 0, 0], ["Sb", "24g", 0, 0.1578, 0.3361]], "relaxed_in": "r²SCAN", "starting_structure": "a calculated one from the Alexandria database"}, "ground_state": {"method": "r²SCAN", "program": "dft", "energy_above_hull_meV_per_atom": 87, "magnetic_order": "antiferromagnetic"}, "notes_on_the_results": {"notes": ["It isn't an altermagnet, since a translation takes one spin's atoms to the other's, which makes the two spins' bands the same at every k-point. Of the orders that were searched, the best altermagnet lies 16 meV per Fe higher. That compares the best order of each sort on the structure and k-points of the search's rougher runs, and so leaves out what each gains by relaxing."]}}